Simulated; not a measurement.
{"material": "Mo₂C on InGaP₂(001)", "family": "semiconductors under one contact", "design": {"semiconductor": "InGaP2", "face": "(001)", "contact": "Mo2C"}, "name": "Mo₂C on InGaP₂(001)", "semiconductor": "InGaP2", "semiconductor_face": "(001)", "contact": "Mo2C", "contact_structure": "ζ-Fe₂N type", "contact_space_group": "Pbcn", "spin": "none, so any magnetic order is left out", "terminating_element": null, "segregated_element": null, "method": "Periodic cells of alternating semiconductor and contact, each with two interfaces and its own orientation of the contact, which takes the strain. The learned potential PET-MAD chose each cell's endings and arrangement. Our DFT code then relaxed all but the semiconductor's middle in r²SCAN (PAW, 480 eV). A barrier joins r²SCAN's Fermi level to the bulk's HSE06 band edges through the electrostatic potential in that middle, with spin–orbit coupling in the valence edge. It and the interface energy are means of the cell's two interfaces. The interface energy is against the bulk semiconductor and the strained contact, whose strain energy is the learned potential's, at the chemical potentials given, which are in the middle of any range that is left free, and against the pure element for any added atoms. That with no reservoir has each cell at the potentials that favour it least, of those that the two crystals allow with the difference between the two mixed elements held as given. A relaxation has settled once its forces are under 0.12 eV/Å and the next step promises under 0.03 eV, or once they are under 0.35 eV/Å and two steps have gained under 0.03 eV.", "check_against_measurements": {"summary": "The calculated electron barriers were compared with 84 published values, for cleanly laid metals and a few silicides on 16 semiconductors, and their difference between two semiconductors under one contact was 0.42 eV off (root mean square), or 0.38 eV without two partly finished cases. Diamond, SiC, GaN and ZnO were then set aside, as their barriers had been 0.6 to 1.2 eV off in separate checks of changing the contact, and on the other eleven it was 0.30 eV off, against 0.58 eV for predicting none, with barriers that were 0.16 eV too low on average, and nearly 0.4 eV on ZnS, ZnTe and CdTe. The difference between two contacts on one III–V crystal was worse than predicting none, and so was that between two nitrides or other such compounds on Si or Ge. On Ge, counting a later comparison, six of the seven contacts that were calculated under 0.35 eV measure 0.49 to 0.60. The ordered alloys, InAs, GaSb, AlSb, AlP, BP, BAs, BeTe, CdSe, the polar faces of CdS, compound contacts on any of these but Si and Ge, hole barriers, interface energies and the effect of changing the face are unchecked.", "properties": {"electron barrier": {"bar": "missed, with an error in a change of 0.42 eV, against a bar of 0.40 and 1.50 for predicting no change, once two partly finished cases are counted", "least_change_taken_as_resolved": "0.45 eV"}}, "failed": {"a barrier's change between two contacts on one III–V crystal": "an error in a change of 0.22 eV, against a bar of 0.40 and 0.17 for predicting no change", "a barrier's change between two nitrides or other such compounds on Si or Ge": "an error in a change of 0.36 eV, against a bar of 0.40 and 0.26 for predicting no change"}}, "notes": ["every interface is clean and at 0 K; the search lets the outer 3 to 4 Å of each crystal mix, which for a reactive metal can take up most or all of the contact, as that may be only 11 Å thick", "the search is short and can miss the lowest arrangement, and the barriers have no image lowering or band bending", "the k-mesh is shifted to leave out the zone's centre, so states at a band's very edge aren't sampled; a negative barrier means that the Fermi level lies in the band, and its size is rough", "VASP supplied the band edges' small steps from the k-mesh to the true extrema, and the spin–orbit shift", "the two mixed elements' chemical potentials differ as the energies of formation of InP and GaP do, or as nearly as the contact allows", "InGaP₂ is an ordered crystal, which stands for the alloy with equal parts"], "caution": "Some of these results are doubtful; see the notes after them.", "electron_barrier_eV": 0.89, "hole_barrier_eV": 0.84, "hse06_band_gap_eV": 1.73, "interface_energy_J_per_m2": 1.41, "interface_energy_with_no_reservoir_J_per_m2": 1.69, "values_are": "means over the cells", "cells_without_a_result": 0, "barrier_standard_error_eV": 0.1, "barrier_standard_error_is": "from the difference between a cell's two interfaces", "chemical_potentials_against_the_elements_eV": {"In": -0.35, "Ga": -0.64, "P": -0.35, "Mo": -0.13, "C": -0.26}, "cells": [{"contact_face": "(011)", "contact_strains_percent": [2.8, -3.6], "area_angstrom2": 112.1, "formula": "C42Ga28In28Mo94P64", "electron_barrier_eV": 0.81, "hole_barrier_eV": 0.92, "interface_energy_J_per_m2": 1.49, "rough_electron_barriers_at_the_semiconductors_upper_and_lower_faces_from_the_field_in_its_middle_eV": [0.62, 1.01], "k_mesh": [4, 2, 1], "largest_force_eV_per_angstrom": 0.076, "relaxation_settled": true, "thickest_mixed_layer_angstrom": 1.6, "contact_atoms": 136, "contact_atoms_over_3.6_angstrom_from_the_semiconductors": 88, "structure_from_the_learned_potential": {"lattice_angstrom": [[4.002, 8.004, 0.0], [-12.006, 4.002, 0.0], [-4.735, -0.856, 39.445]], "species": ["Mo", "Mo", "Mo", "C", "C", "C", "Mo", "Mo", "Mo", "Mo", "Mo", "Mo", "C", "C", "C", "Mo", "Mo", "Mo", "Mo", "Mo", "Mo", "C", "C", "Mo", "Mo", "Mo", "Mo", "Mo", "Mo", "P", "P", "Mo", "P", "P", "P", "P", "P", "In", "In", "In", "In", "In", "In", "In", "P", "P", "P", "P", "P", "P", "P", "Ga", "Ga", "Ga", "Ga", "Ga", "Ga", "Ga", "P", "P", "P", "P", "P", "P", "P", "In", "In", "In", "In", "In", "In", "In", "P", "P", "P", "P", "P", "P", "P", "Ga", "Ga", "Ga", "Ga", "Ga", "Ga", "Ga", "P", "P", "P", "P", "P", "P", "P", "In", "In", "In", "In", "In", "In", "In", "P", "P", "P", "P", "P", "P", "P", "Ga", "Ga", "Ga", "Ga", "Ga", "Ga", "Ga", "P", "P", "P", "P", "P", "P", "P", "In", "In", "In", "In", "In", "In", "In", "P", "P", "P", "P", "P", "P", "P", "Ga", "Ga", "Ga", "Ga", "Ga", "Ga", "Ga", "P", "P", "Mo", "P", "P", "P", "P", "Mo", "P", "Mo", "C", "P", "Mo", "Mo", "Mo", "C", "Mo", "Mo", "C", "Mo", "C", "Mo", "Mo", "Mo", "Mo", "Mo", "Mo", "C", "C", "C", "Mo", "Mo", "Mo", "Mo", "Mo", "Mo", "C", "C", "C", "Mo", "Mo", "Mo", "Mo", "Mo", "Mo", "C", "C", "C", "Mo", "Mo", "Mo", "Mo", "Mo", "Mo", "C", "C", "C", "Mo", "Mo", "Mo", "Mo", "Mo", "Mo", "C", "C", "C", "Mo", "Mo", "Mo", "Mo", "Mo", "Mo", "C", "C", "C", "Mo", "Mo", "Mo", "Mo", "Mo", "Mo", "C", "C", "C", "Mo", "Mo", "Mo", "Mo", "Mo", "Mo", "C", "C", "C", "Mo", "Mo", "Mo", "Mo", "Mo", "Mo", "C", "C", "C", "Mo", "Mo", "Mo", "Mo", "Mo", "Mo", "C", "C", "C", "Mo", "Mo", "Mo"], "cartesian_positions_angstrom": [[-4.542, 9.87, -15.33], [0.774, 1.826, -15.358], [-1.924, 5.887, -15.329], [-9.134, 5.634, -15.158], [0.163, 5.795, -15.067], [-2.482, 9.802, -14.881], [-7.035, 5.514, -14.878], [-0.413, 9.536, -14.753], [2.24, 5.512, -14.768], [-4.274, 4.392, -14.46], [-7.028, 8.416, -14.339], [2.409, 8.325, -14.168], [-6.204, 10.269, -14.073], [-0.842, 2.244, -14.085], [-3.583, 6.31, -14.033], [-0.141, 4.208, -13.838], [-9.366, 4.144, -13.68], [-2.855, 8.197, -13.606], [-9.312, 6.888, -13.52], [0.002, 7.098, -13.331], [-6.654, 3.212, -13.261], [0.645, 9.015, -13.041], [-8.561, 8.738, -12.968], [-2.504, 2.765, -12.896], [-7.937, 10.684, -12.852], [-5.283, 6.302, -12.709], [-2.366, 5.558, -12.508], [0.49, 1.745, -12.53], [-4.999, 9.705, -12.466], [-7.582, 5.461, -12.482], [-4.478, 4.033, -12.045], [1.654, 4.834, -11.991], [1.914, 7.254, -11.715], [-1.542, 7.754, -11.588], [-0.679, 3.937, -11.473], [-10.297, 3.873, -11.433], [-4.061, 7.862, -11.34], [-6.158, 2.149, -10.392], [-2.07, 1.628, -10.154], [-10.031, 6.526, -10.036], [-5.954, 6.135, -9.972], [-6.001, 9.822, -9.79], [-1.976, 5.844, -9.706], [2.004, 5.64, -9.44], [-4.097, 2.015, -8.558], [-8.02, 6.033, -8.45], [-0.055, 2.004, -8.448], [-3.899, 10.023, -8.372], [-4.045, 5.985, -8.265], [-7.917, 10.016, -8.166], [-0.059, 6.033, -8.111], [-7.986, 4.01, -7.085], [-7.971, 7.944, -6.975], [-4.03, 3.932, -7.076], [-3.958, 8.041, -7.027], [0.047, 0.108, -7.008], [-0.077, 3.916, -6.982], [-0.029, 8.142, -7.035], [-9.961, 4.019, -5.723], [-10.017, 7.979, -5.723], [-6.009, 3.998, -5.736], [-5.967, 7.996, -5.707], [2.005, 8.028, -5.74], [-2.065, 3.977, -5.703], [-1.991, 8.023, -5.696], [-6.003, 10.005, -4.164], [-10.005, 6.003, -4.164], [-6.003, 2.001, -4.164], [-6.003, 6.003, -4.164], [2.001, 6.003, -4.164], [-2.001, 2.001, -4.164], [-2.001, 6.003, -4.164], [-4.002, 10.005, -2.616], [-8.004, 6.003, -2.616], [-4.002, 2.001, -2.616], [-4.002, 6.003, -2.616], [-8.004, 10.005, -2.616], [0.0, 2.001, -2.616], [0.0, 6.003, -2.616], [-8.004, 4.002, -1.308], [-8.004, 8.004, -1.308], [-4.002, 4.002, -1.308], [-4.002, 8.004, -1.308], [0.0, 0.0, -1.308], [0.0, 4.002, -1.308], [0.0, 8.004, -1.308], [-10.005, 4.002, 0.0], [-10.005, 8.004, 0.0], [-6.003, 4.002, 0.0], [-6.003, 8.004, 0.0], [2.001, 8.004, 0.0], [-2.001, 4.002, 0.0], [-2.001, 8.004, 0.0], [-6.003, 10.005, 1.549], [-10.005, 6.003, 1.549], [-6.003, 2.001, 1.549], [-6.003, 6.003, 1.549], [2.001, 6.003, 1.549], [-2.001, 2.001, 1.549], [-2.001, 6.003, 1.549], [-4.002, 10.005, 3.098], [-8.004, 6.003, 3.098], [-4.002, 2.001, 3.098], [-4.002, 6.003, 3.098], [-8.004, 10.005, 3.098], [0.0, 2.001, 3.098], [0.0, 6.003, 3.098], [-8.004, 4.002, 4.406], [-8.004, 8.004, 4.406], [-4.002, 4.002, 4.406], [-4.002, 8.004, 4.406], [0.0, 0.0, 4.406], [0.0, 4.002, 4.406], [0.0, 8.004, 4.406], [-10.01, 4.015, 5.747], [-9.994, 8.038, 5.776], [-5.994, 3.985, 5.675], [-6.02, 8.019, 5.69], [2.009, 7.998, 5.728], [-2.007, 3.934, 5.725], [-1.996, 7.982, 5.68], [-6.015, 5.997, 7.174], [-5.936, 1.986, 7.194], [-2.031, 5.972, 7.19], [-6.097, 9.991, 7.275], [-2.004, 1.948, 7.328], [-10.038, 6.022, 7.324], [2.045, 6.06, 7.36], [-3.986, 9.883, 8.614], [-0.07, 6.097, 8.757], [-4.045, 5.91, 8.749], [-7.916, 5.937, 8.832], [-0.033, 2.062, 8.912], [-4.027, 1.991, 8.886], [-7.964, 10.16, 9.007], [-8.238, 8.047, 9.855], [-4.026, 7.934, 9.963], [-8.024, 3.799, 9.958], [-0.08, 4.152, 10.052], [-0.304, 8.006, 10.147], [-4.032, 4.004, 10.2], [-0.086, 0.64, 10.883], [1.916, 3.804, 11.21], [-6.159, 3.885, 11.324], [-6.433, 6.718, 11.389], [-2.009, 4.148, 11.479], [-9.765, 3.867, 11.558], [-5.362, 9.05, 11.65], [-2.246, 7.893, 11.638], [-7.481, 10.134, 11.67], [1.123, 7.605, 12.02], [-2.034, 1.88, 12.491], [0.044, 1.99, 12.539], [-4.658, 6.1, 12.877], [-3.305, 9.995, 12.857], [-9.937, 5.935, 12.86], [-0.752, 6.015, 12.863], [-7.5, 7.036, 12.946], [-0.552, 8.817, 13.312], [2.408, 4.68, 13.394], [-8.675, 10.473, 13.398], [-6.938, 4.863, 13.433], [-3.773, 2.642, 13.445], [-2.907, 4.46, 13.816], [-5.718, 8.272, 13.841], [-0.081, 0.381, 13.926], [-9.458, 3.221, 13.949], [-2.884, 7.298, 14.051], [-0.176, 3.292, 14.157], [0.633, 5.223, 14.328], [-8.729, 5.068, 14.482], [-2.223, 9.251, 14.47], [1.457, 7.129, 14.507], [-8.058, 7.033, 14.893], [-5.282, 3.057, 14.858], [-2.533, 1.939, 15.157], [-7.853, 9.9, 15.256], [-5.212, 5.895, 15.287], [-3.109, 5.765, 15.479], [-5.819, 9.73, 15.421], [-0.44, 1.755, 15.51], [-1.021, 5.645, 15.667], [-3.772, 9.608, 15.779], [-10.337, 5.589, 15.781], [-0.919, 8.438, 16.061], [-7.604, 4.389, 16.169], [1.716, 4.449, 16.118], [-5.504, 4.283, 16.547], [-8.204, 8.313, 16.553], [1.169, 8.262, 16.36], [-3.379, 4.148, 16.791], [-6.078, 8.121, 16.792], [3.259, 8.109, 16.742], [-0.646, 3.001, 17.169], [-3.31, 6.984, 17.202], [-5.987, 10.962, 17.197], [-2.547, 8.855, 17.408], [-9.231, 4.843, 17.447], [0.087, 4.909, 17.39], [-5.738, 2.699, 17.822], [-8.448, 6.728, 17.852], [0.906, 6.755, 17.774], [-3.079, 1.567, 18.066], [-5.74, 5.578, 18.153], [-8.452, 9.597, 18.138], [-2.269, 3.445, 18.465], [-4.943, 7.463, 18.487], [-7.615, 11.466, 18.459], [-4.164, 9.345, 18.714], [-10.835, 5.341, 18.73], [-1.494, 5.347, 18.72], [-1.418, 8.17, 19.114], [-8.083, 4.183, 19.128], [1.234, 4.196, 19.102], [-5.989, 4.0, 19.47], [-8.672, 8.022, 19.476], [0.677, 8.017, 19.426], [-3.882, 3.901, 19.77], [-6.56, 7.898, 19.793], [2.776, 7.914, 19.765], [-3.807, 6.7, 20.117], [-6.464, 10.702, 20.088], [-1.139, 2.701, 20.092], [-4.362, 10.587, 20.422], [0.967, 2.599, 20.414], [-1.699, 6.574, 20.429], [-6.267, 2.408, 20.765], [-8.942, 6.419, 20.783], [0.401, 6.415, 20.74], [-3.525, 1.264, 21.116], [-6.197, 5.267, 21.16], [-8.849, 9.249, 21.175], [-5.432, 7.15, 21.436], [-8.052, 11.131, 21.389], [-2.749, 3.153, 21.404], [-4.594, 9.014, 21.754], [-11.268, 5.021, 21.74], [-1.943, 5.025, 21.796], [-1.917, 7.859, 22.061], [-8.578, 3.87, 22.066], [0.724, 3.878, 22.061], [-5.114, 1.72, 22.44], [-7.806, 5.754, 22.46], [1.534, 5.729, 22.455], [-7.038, 7.63, 22.765], [2.307, 7.609, 22.606], [-4.367, 3.624, 22.698], [-4.276, 6.514, 23.135], [-6.962, 10.466, 23.136], [-1.604, 2.463, 23.071], [-4.843, 10.265, 23.361], [0.505, 2.326, 23.389], [-2.185, 6.342, 23.468], [-2.746, 10.167, 23.734], [-9.421, 6.192, 23.782], [-0.09, 6.155, 23.77]]}, "structure_relaxed_in_r2scan": {"lattice_angstrom": [[4.002, 8.004, 0.0], [-12.006, 4.002, 0.0], [-4.755, -0.823, 39.43]], "species": ["Mo", "Mo", "Mo", "C", "C", "C", "Mo", "Mo", "Mo", "Mo", "Mo", "Mo", "C", "C", "C", "Mo", "Mo", "Mo", "Mo", "Mo", "Mo", "C", "C", "Mo", "Mo", "Mo", "Mo", "Mo", "Mo", "P", "P", "Mo", "P", "P", "P", "P", "P", "In", "In", "In", "In", "In", "In", "In", "P", "P", "P", "P", "P", "P", "P", "Ga", "Ga", "Ga", "Ga", "Ga", "Ga", "Ga", "P", "P", "P", "P", "P", "P", "P", "In", "In", "In", "In", "In", "In", "In", "P", "P", "P", "P", "P", "P", "P", "Ga", "Ga", "Ga", "Ga", "Ga", "Ga", "Ga", "P", "P", "P", "P", "P", "P", "P", "In", "In", "In", "In", "In", "In", "In", "P", "P", "P", "P", "P", "P", "P", "Ga", "Ga", "Ga", "Ga", "Ga", "Ga", "Ga", "P", "P", "P", "P", "P", "P", "P", "In", "In", "In", "In", "In", "In", "In", "P", "P", "P", "P", "P", "P", "P", "Ga", "Ga", "Ga", "Ga", "Ga", "Ga", "Ga", "P", "P", "Mo", "P", "P", "P", "P", "Mo", "P", "Mo", "C", "P", "Mo", "Mo", "Mo", "C", "Mo", "Mo", "C", "Mo", "C", "Mo", "Mo", "Mo", "Mo", "Mo", "Mo", "C", "C", "C", "Mo", "Mo", "Mo", "Mo", "Mo", "Mo", "C", "C", "C", "Mo", "Mo", "Mo", "Mo", "Mo", "Mo", "C", "C", "C", "Mo", "Mo", "Mo", "Mo", "Mo", "Mo", "C", "C", "C", "Mo", "Mo", "Mo", "Mo", "Mo", "Mo", "C", "C", "C", "Mo", "Mo", "Mo", "Mo", "Mo", "Mo", "C", "C", "C", "Mo", "Mo", "Mo", "Mo", "Mo", "Mo", "C", "C", "C", "Mo", "Mo", "Mo", "Mo", "Mo", "Mo", "C", "C", "C", "Mo", "Mo", "Mo", "Mo", "Mo", "Mo", "C", "C", "C", "Mo", "Mo", "Mo", "Mo", "Mo", "Mo", "C", "C", "C", "Mo", "Mo", "Mo"], "cartesian_positions_angstrom": [[-4.497, 9.882, -15.299], [0.805, 1.858, -15.385], [-1.877, 5.927, -15.334], [-9.109, 5.649, -15.15], [0.218, 5.797, -15.062], [-2.421, 9.807, -14.87], [-7.009, 5.473, -14.858], [-0.355, 9.535, -14.768], [2.305, 5.485, -14.797], [-4.182, 4.39, -14.403], [-6.987, 8.421, -14.342], [2.458, 8.387, -14.292], [-6.206, 10.279, -14.068], [-0.797, 2.27, -14.066], [-3.526, 6.311, -14.017], [-0.107, 4.221, -13.806], [-9.357, 4.136, -13.697], [-2.846, 8.214, -13.594], [-9.27, 6.868, -13.507], [0.094, 7.092, -13.364], [-6.575, 3.254, -13.273], [0.795, 8.983, -13.05], [-8.54, 8.752, -12.939], [-2.476, 2.77, -12.88], [-7.948, 10.731, -12.851], [-5.223, 6.371, -12.723], [-2.233, 5.557, -12.534], [0.579, 1.763, -12.562], [-5.046, 9.723, -12.448], [-7.551, 5.46, -12.445], [-4.42, 4.056, -11.978], [1.69, 4.91, -11.979], [1.931, 7.261, -11.608], [-1.501, 7.753, -11.606], [-0.638, 3.908, -11.431], [-10.294, 3.85, -11.418], [-4.049, 7.91, -11.3], [-6.177, 2.146, -10.37], [-2.079, 1.667, -10.129], [-10.008, 6.529, -10.079], [-5.917, 6.137, -9.973], [-6.005, 9.799, -9.786], [-2.001, 5.884, -9.731], [1.992, 5.625, -9.389], [-4.123, 2.001, -8.542], [-8.012, 6.034, -8.474], [-0.03, 1.995, -8.455], [-3.914, 10.016, -8.36], [-4.035, 5.978, -8.248], [-7.914, 10.017, -8.16], [-0.091, 6.012, -8.106], [-7.999, 4.017, -7.09], [-7.972, 7.944, -6.985], [-4.045, 3.913, -7.066], [-3.961, 8.04, -7.012], [0.044, 0.104, -7.009], [-0.09, 3.902, -6.984], [-0.032, 8.125, -7.032], [-9.967, 4.021, -5.717], [-10.024, 7.98, -5.725], [-6.026, 4.001, -5.73], [-5.973, 7.996, -5.7], [2.003, 8.028, -5.736], [-2.074, 3.977, -5.697], [-1.993, 8.019, -5.687], [-6.003, 10.005, -4.164], [-10.005, 6.003, -4.164], [-6.003, 2.001, -4.164], [-6.003, 6.003, -4.164], [2.001, 6.003, -4.164], [-2.001, 2.001, -4.164], [-2.001, 6.003, -4.164], [-4.002, 10.005, -2.616], [-8.004, 6.003, -2.616], [-4.002, 2.001, -2.616], [-4.002, 6.003, -2.616], [-8.004, 10.005, -2.616], [0.0, 2.001, -2.616], [0.0, 6.003, -2.616], [-8.004, 4.002, -1.308], [-8.004, 8.004, -1.308], [-4.002, 4.002, -1.308], [-4.002, 8.004, -1.308], [0.0, 0.0, -1.308], [0.0, 4.002, -1.308], [0.0, 8.004, -1.308], [-10.005, 4.002, 0.0], [-10.005, 8.004, 0.0], [-6.003, 4.002, 0.0], [-6.003, 8.004, 0.0], [2.001, 8.004, 0.0], [-2.001, 4.002, 0.0], [-2.001, 8.004, 0.0], [-6.003, 10.005, 1.549], [-10.005, 6.003, 1.549], [-6.003, 2.001, 1.549], [-6.003, 6.003, 1.549], [2.001, 6.003, 1.549], [-2.001, 2.001, 1.549], [-2.001, 6.003, 1.549], [-4.002, 10.005, 3.098], [-8.004, 6.003, 3.098], [-4.002, 2.001, 3.098], [-4.002, 6.003, 3.098], [-8.004, 10.005, 3.098], [0.0, 2.001, 3.098], [0.0, 6.003, 3.098], [-8.004, 4.002, 4.406], [-8.004, 8.004, 4.406], [-4.002, 4.002, 4.406], [-4.002, 8.004, 4.406], [0.0, 0.0, 4.406], [0.0, 4.002, 4.406], [0.0, 8.004, 4.406], [-10.006, 4.028, 5.754], [-9.992, 8.044, 5.782], [-6.0, 3.993, 5.679], [-6.024, 8.018, 5.692], [2.008, 7.987, 5.722], [-2.003, 3.942, 5.722], [-1.996, 7.982, 5.678], [-6.015, 6.0, 7.188], [-5.941, 1.986, 7.19], [-2.018, 5.975, 7.198], [-6.108, 9.993, 7.274], [-1.998, 1.94, 7.311], [-10.018, 6.036, 7.348], [2.043, 6.063, 7.381], [-3.992, 9.84, 8.606], [-0.071, 6.108, 8.785], [-4.035, 5.908, 8.743], [-7.893, 5.964, 8.886], [-0.035, 2.042, 8.912], [-4.025, 1.988, 8.86], [-7.97, 10.165, 9.019], [-8.23, 8.078, 9.945], [-4.04, 7.914, 9.991], [-8.02, 3.775, 9.924], [-0.085, 4.139, 10.046], [-0.299, 8.032, 10.174], [-4.021, 3.992, 10.175], [-0.072, 0.663, 10.894], [1.886, 3.763, 11.202], [-6.148, 3.903, 11.272], [-6.428, 6.605, 11.366], [-2.01, 4.162, 11.471], [-9.738, 3.865, 11.551], [-5.376, 9.074, 11.615], [-2.252, 7.897, 11.63], [-7.497, 10.178, 11.704], [1.18, 7.628, 11.995], [-2.078, 1.904, 12.479], [-0.005, 1.965, 12.543], [-4.691, 6.086, 12.918], [-3.294, 10.032, 12.857], [-9.973, 5.916, 12.854], [-0.761, 6.001, 12.88], [-7.501, 6.992, 12.906], [-0.554, 8.806, 13.286], [2.357, 4.671, 13.397], [-8.768, 10.465, 13.402], [-6.994, 4.803, 13.407], [-3.792, 2.662, 13.419], [-2.901, 4.495, 13.827], [-5.695, 8.309, 13.819], [-0.093, 0.366, 13.926], [-9.5, 3.23, 13.925], [-2.862, 7.312, 14.031], [-0.204, 3.3, 14.174], [0.625, 5.216, 14.356], [-8.765, 5.065, 14.467], [-2.234, 9.265, 14.445], [1.372, 7.146, 14.488], [-8.062, 7.013, 14.843], [-5.294, 3.067, 14.813], [-2.574, 1.959, 15.169], [-7.855, 9.899, 15.24], [-5.227, 5.924, 15.28], [-3.112, 5.792, 15.475], [-5.827, 9.727, 15.413], [-0.477, 1.734, 15.481], [-1.021, 5.62, 15.685], [-3.776, 9.594, 15.768], [-10.368, 5.565, 15.762], [-0.954, 8.456, 16.068], [-7.622, 4.39, 16.162], [1.748, 4.428, 16.14], [-5.509, 4.284, 16.513], [-8.179, 8.288, 16.511], [1.153, 8.263, 16.342], [-3.395, 4.167, 16.797], [-6.084, 8.125, 16.788], [3.23, 8.121, 16.746], [-0.645, 3.004, 17.143], [-3.32, 6.994, 17.193], [-5.987, 10.959, 17.22], [-2.571, 8.882, 17.403], [-9.244, 4.856, 17.434], [0.099, 4.911, 17.392], [-5.73, 2.719, 17.822], [-8.414, 6.726, 17.854], [0.886, 6.768, 17.779], [-3.075, 1.6, 18.056], [-5.745, 5.604, 18.134], [-8.42, 9.615, 18.108], [-2.251, 3.464, 18.448], [-4.928, 7.473, 18.472], [-7.621, 11.495, 18.444], [-4.16, 9.359, 18.734], [-10.842, 5.364, 18.722], [-1.498, 5.373, 18.697], [-1.417, 8.205, 19.106], [-8.083, 4.214, 19.125], [1.264, 4.215, 19.078], [-5.991, 4.027, 19.456], [-8.653, 8.04, 19.451], [0.68, 8.036, 19.416], [-3.879, 3.899, 19.746], [-6.55, 7.916, 19.779], [2.775, 7.917, 19.757], [-3.793, 6.723, 20.108], [-6.444, 10.73, 20.07], [-1.124, 2.723, 20.083], [-4.36, 10.614, 20.426], [0.977, 2.618, 20.409], [-1.684, 6.6, 20.409], [-6.271, 2.434, 20.749], [-8.946, 6.446, 20.772], [0.413, 6.425, 20.72], [-3.521, 1.287, 21.099], [-6.196, 5.285, 21.156], [-8.826, 9.271, 21.155], [-5.422, 7.168, 21.413], [-8.053, 11.152, 21.383], [-2.747, 3.175, 21.381], [-4.608, 9.036, 21.769], [-11.272, 5.04, 21.745], [-1.934, 5.038, 21.761], [-1.911, 7.904, 22.046], [-8.586, 3.916, 22.044], [0.748, 3.902, 22.051], [-5.105, 1.772, 22.418], [-7.809, 5.796, 22.46], [1.573, 5.754, 22.432], [-7.007, 7.674, 22.746], [2.327, 7.635, 22.616], [-4.344, 3.672, 22.675], [-4.247, 6.541, 23.087], [-6.938, 10.499, 23.124], [-1.587, 2.481, 23.028], [-4.819, 10.319, 23.372], [0.507, 2.352, 23.394], [-2.147, 6.344, 23.413], [-2.717, 10.24, 23.721], [-9.415, 6.259, 23.779], [-0.06, 6.176, 23.738]]}}, {"contact_face": "(111)", "contact_strains_percent": [4.0, -6.0], "area_angstrom2": 96.1, "formula": "C32Ga24In25Mo73P55", "electron_barrier_eV": 0.96, "hole_barrier_eV": 0.77, "interface_energy_J_per_m2": 1.33, "k_mesh": [4, 2, 1], "largest_force_eV_per_angstrom": 0.085, "relaxation_settled": true, "thickest_mixed_layer_angstrom": 0.2, "contact_atoms": 105, "contact_atoms_over_3.6_angstrom_from_the_semiconductors": 58, "structure_from_the_learned_potential": {"lattice_angstrom": [[8.004, 0.0, 0.0], [0.0, 12.006, 0.0], [0.264, -3.778, 38.131]], "species": ["Mo", "Mo", "Mo", "Mo", "Mo", "Mo", "C", "C", "C", "C", "Mo", "Mo", "Mo", "Mo", "C", "C", "C", "Mo", "Mo", "Mo", "Mo", "Mo", "P", "Mo", "Mo", "Mo", "P", "P", "P", "P", "P", "P", "In", "In", "In", "In", "In", "In", "P", "P", "P", "P", "P", "P", "Ga", "Ga", "Ga", "Ga", "Ga", "Ga", "P", "P", "P", "P", "P", "P", "In", "In", "In", "In", "In", "In", "P", "P", "P", "P", "P", "P", "Ga", "Ga", "Ga", "Ga", "Ga", "Ga", "P", "P", "P", "P", "P", "P", "In", "In", "In", "In", "In", "In", "P", "P", "P", "P", "P", "P", "Ga", "Ga", "Ga", "Ga", "Ga", "Ga", "P", "P", "P", "P", "P", "P", "In", "In", "In", "In", "In", "In", "P", "P", "P", "P", "P", "P", "Ga", "Ga", "Ga", "Ga", "Ga", "P", "Ga", "P", "P", "P", "P", "In", "C", "Mo", "Mo", "P", "Mo", "Mo", "Mo", "Mo", "Mo", "Mo", "Mo", "Mo", "Mo", "Mo", "Mo", "C", "C", "C", "C", "Mo", "Mo", "Mo", "Mo", "C", "C", "C", "C", "Mo", "Mo", "Mo", "Mo", "Mo", "Mo", "Mo", "Mo", "Mo", "Mo", "Mo", "Mo", "C", "C", "C", "C", "Mo", "Mo", "Mo", "Mo", "C", "C", "C", "C", "Mo", "Mo", "Mo", "Mo", "Mo", "Mo", "Mo", "Mo", "Mo", "Mo", "Mo", "Mo", "C", "C", "C", "C", "Mo", "Mo", "Mo", "Mo", "C", "C", "C", "C", "Mo", "Mo", "Mo", "Mo", "Mo", "Mo"], "cartesian_positions_angstrom": [[6.532, 2.197, -15.396], [2.493, 8.356, -15.348], [7.961, 11.693, -14.89], [3.877, 5.752, -14.663], [7.669, 8.985, -14.682], [3.888, 2.933, -14.536], [0.343, 1.648, -14.361], [4.215, 7.703, -14.274], [2.248, 4.578, -14.274], [6.269, 10.679, -14.282], [0.928, 6.402, -14.14], [0.457, 3.674, -13.964], [4.545, 9.643, -13.813], [5.035, 0.412, -13.733], [7.238, 5.372, -13.565], [3.34, 11.286, -13.544], [5.642, 2.469, -13.482], [2.123, 0.936, -13.443], [6.076, 7.104, -13.257], [1.706, 10.157, -13.08], [7.332, 1.457, -12.564], [2.931, 7.689, -12.491], [0.36, 8.148, -12.461], [7.038, 10.556, -12.396], [6.073, 4.157, -12.396], [2.631, 4.268, -12.299], [3.63, 2.158, -12.088], [4.368, 5.81, -12.019], [5.208, 8.756, -11.654], [0.338, 3.524, -11.569], [0.996, 11.934, -11.478], [5.576, 0.204, -11.303], [2.202, 9.508, -10.189], [2.057, 6.188, -10.062], [5.936, 2.396, -9.9], [1.843, 1.878, -9.825], [6.031, 5.56, -9.819], [6.035, 10.142, -9.618], [0.072, 6.02, -8.407], [0.21, 9.941, -8.413], [3.935, 2.038, -8.336], [3.989, 6.01, -8.347], [3.927, 10.03, -8.308], [7.878, 2.019, -8.246], [0.022, -0.039, -7.042], [0.01, 4.036, -7.007], [0.026, 7.997, -7.044], [3.984, 12.042, -7.021], [3.954, 4.034, -7.012], [4.044, 7.998, -7.022], [6.008, -0.019, -5.739], [5.985, 4.012, -5.725], [6.041, 8.006, -5.723], [1.996, 12.012, -5.71], [1.984, 4.011, -5.694], [2.027, 7.994, -5.723], [6.003, 10.005, -4.164], [6.003, 2.001, -4.164], [6.003, 6.003, -4.164], [2.001, 10.005, -4.164], [2.001, 2.001, -4.164], [2.001, 6.003, -4.164], [8.004, 10.005, -2.616], [0.0, 2.001, -2.616], [0.0, 6.003, -2.616], [4.002, 10.005, -2.616], [4.002, 2.001, -2.616], [4.002, 6.003, -2.616], [0.0, 0.0, -1.308], [0.0, 4.002, -1.308], [0.0, 8.004, -1.308], [4.002, 12.006, -1.308], [4.002, 4.002, -1.308], [4.002, 8.004, -1.308], [6.003, 0.0, 0.0], [6.003, 4.002, 0.0], [6.003, 8.004, 0.0], [2.001, 12.006, 0.0], [2.001, 4.002, 0.0], [2.001, 8.004, 0.0], [6.003, 10.005, 1.549], [6.003, 2.001, 1.549], [6.003, 6.003, 1.549], [2.001, 10.005, 1.549], [2.001, 2.001, 1.549], [2.001, 6.003, 1.549], [8.004, 10.005, 3.098], [0.0, 2.001, 3.098], [0.0, 6.003, 3.098], [4.002, 10.005, 3.098], [4.002, 2.001, 3.098], [4.002, 6.003, 3.098], [0.0, 0.0, 4.406], [0.0, 4.002, 4.406], [0.0, 8.004, 4.406], [4.002, 12.006, 4.406], [4.002, 4.002, 4.406], [4.002, 8.004, 4.406], [6.013, 0.015, 5.712], [6.019, 3.92, 5.681], [6.004, 8.057, 5.672], [1.999, 12.067, 5.78], [1.98, 3.957, 5.699], [2.001, 8.011, 5.733], [6.002, 5.995, 7.071], [1.884, 5.952, 7.22], [6.008, 10.041, 7.263], [2.003, 10.028, 7.289], [6.0, 1.962, 7.35], [2.066, 2.084, 7.432], [4.004, 5.829, 8.565], [-0.015, 9.99, 8.843], [7.862, 5.986, 8.767], [4.052, 9.9, 8.889], [4.069, 1.839, 8.947], [7.973, 2.093, 9.026], [3.907, 7.742, 9.793], [4.5, 3.935, 9.866], [0.569, 11.979, 10.078], [7.821, 7.95, 10.099], [7.154, 4.256, 10.27], [1.876, 7.168, 11.155], [4.36, 10.505, 11.228], [3.14, 4.139, 11.797], [6.147, 7.469, 11.824], [3.836, 0.698, 11.956], [7.435, 10.625, 12.196], [7.572, 1.911, 12.257], [2.614, 9.827, 12.281], [3.75, 8.132, 12.341], [1.657, 11.532, 12.483], [0.122, 4.719, 12.506], [5.051, 5.41, 12.627], [0.853, 8.705, 12.782], [4.742, 2.682, 12.967], [2.182, 5.96, 13.232], [5.871, -0.033, 13.419], [5.908, 9.237, 13.582], [1.822, 3.202, 13.652], [7.334, 6.587, 13.998], [3.332, 0.631, 14.337], [2.956, 9.814, 14.42], [6.878, 3.833, 14.461], [1.658, 11.514, 14.621], [7.662, 8.52, 14.571], [5.639, 5.555, 14.58], [3.649, 2.59, 14.678], [4.329, 7.233, 14.821], [0.4, 1.187, 14.972], [3.955, 4.52, 15.188], [0.011, 10.482, 15.146], [6.693, 0.154, 15.354], [4.75, 9.165, 15.37], [2.672, 6.193, 15.35], [0.693, 3.154, 15.407], [5.461, 1.883, 15.657], [1.423, 7.899, 15.556], [5.005, 11.124, 15.948], [1.024, 5.106, 15.851], [6.492, 8.439, 16.382], [2.468, 2.492, 16.458], [2.168, 11.703, 16.713], [6.229, 5.694, 16.612], [3.628, 9.036, 17.17], [7.631, 3.033, 17.196], [3.22, 6.258, 17.439], [7.242, 0.256, 17.442], [1.943, 7.979, 17.653], [5.952, 1.957, 17.727], [3.906, 10.986, 17.74], [7.931, 4.994, 17.699], [4.663, 3.665, 17.893], [0.642, 9.664, 17.812], [4.297, 0.923, 18.306], [0.301, 6.931, 18.241], [5.023, 5.618, 18.401], [1.01, 11.589, 18.468], [7.002, 8.609, 18.437], [3.01, 2.619, 18.504], [5.71, 10.309, 18.69], [1.716, 4.343, 18.678], [5.314, 7.552, 18.972], [1.331, 1.537, 18.988], [6.735, 4.899, 19.476], [2.762, 10.896, 19.506], [2.515, 8.149, 19.714], [6.477, 2.166, 19.759], [3.922, 5.479, 20.235], [7.93, 11.478, 20.257], [3.553, 2.707, 20.561], [7.54, 8.687, 20.501], [2.24, 4.402, 20.731], [6.24, 10.387, 20.702], [4.232, 7.425, 20.785], [0.216, 1.423, 20.787], [4.991, 0.105, 20.932], [0.972, 6.092, 20.922], [4.57, 9.386, 21.347], [0.593, 3.357, 21.39], [5.275, 2.036, 21.588], [1.333, 8.042, 21.453], [7.291, 5.068, 21.467], [3.358, 11.11, 21.578], [6.009, 6.772, 21.788], [2.03, 0.781, 21.764], [5.655, 3.97, 22.108], [1.712, 9.976, 22.019], [7.026, 1.283, 22.523], [3.042, 7.332, 22.533]]}, "structure_relaxed_in_r2scan": {"lattice_angstrom": [[8.004, 0.0, 0.0], [0.0, 12.006, 0.0], [0.38, -3.734, 38.16]], "species": ["Mo", "Mo", "Mo", "Mo", "Mo", "Mo", "C", "C", "C", "C", "Mo", "Mo", "Mo", "Mo", "C", "C", "C", "Mo", "Mo", "Mo", "Mo", "Mo", "P", "Mo", "Mo", "Mo", "P", "P", "P", "P", "P", "P", "In", "In", "In", "In", "In", "In", "P", "P", "P", "P", "P", "P", "Ga", "Ga", "Ga", "Ga", "Ga", "Ga", "P", "P", "P", "P", "P", "P", "In", "In", "In", "In", "In", "In", "P", "P", "P", "P", "P", "P", "Ga", "Ga", "Ga", "Ga", "Ga", "Ga", "P", "P", "P", "P", "P", "P", "In", "In", "In", "In", "In", "In", "P", "P", "P", "P", "P", "P", "Ga", "Ga", "Ga", "Ga", "Ga", "Ga", "P", "P", "P", "P", "P", "P", "In", "In", "In", "In", "In", "In", "P", "P", "P", "P", "P", "P", "Ga", "Ga", "Ga", "Ga", "Ga", "P", "Ga", "P", "P", "P", "P", "In", "C", "Mo", "Mo", "P", "Mo", "Mo", "Mo", "Mo", "Mo", "Mo", "Mo", "Mo", "Mo", "Mo", "Mo", "C", "C", "C", "C", "Mo", "Mo", "Mo", "Mo", "C", "C", "C", "C", "Mo", "Mo", "Mo", "Mo", "Mo", "Mo", "Mo", "Mo", "Mo", "Mo", "Mo", "Mo", "C", "C", "C", "C", "Mo", "Mo", "Mo", "Mo", "C", "C", "C", "C", "Mo", "Mo", "Mo", "Mo", "Mo", "Mo", "Mo", "Mo", "Mo", "Mo", "Mo", "Mo", "C", "C", "C", "C", "Mo", "Mo", "Mo", "Mo", "C", "C", "C", "C", "Mo", "Mo", "Mo", "Mo", "Mo", "Mo"], "cartesian_positions_angstrom": [[6.536, 2.158, -15.424], [2.39, 8.392, -15.341], [7.973, 11.675, -14.852], [3.822, 5.725, -14.584], [7.589, 8.917, -14.68], [3.835, 2.888, -14.56], [0.352, 1.614, -14.358], [4.081, 7.681, -14.265], [2.194, 4.542, -14.289], [6.275, 10.609, -14.312], [0.898, 6.369, -14.242], [0.402, 3.657, -13.945], [4.579, 9.556, -13.8], [5.08, 0.314, -13.858], [7.187, 5.258, -13.582], [3.364, 11.26, -13.495], [5.599, 2.373, -13.544], [2.203, 0.977, -13.47], [6.207, 7.019, -13.335], [1.676, 10.162, -13.094], [7.306, 1.468, -12.569], [2.693, 7.655, -12.522], [0.271, 8.128, -12.436], [7.037, 10.574, -12.394], [5.914, 4.049, -12.302], [2.527, 4.301, -12.273], [3.679, 2.337, -11.965], [4.327, 5.887, -12.143], [5.245, 8.654, -11.661], [0.227, 3.535, -11.561], [1.016, 11.943, -11.487], [5.5, 0.151, -11.381], [2.214, 9.503, -10.193], [2.026, 6.17, -10.067], [5.907, 2.286, -9.915], [1.86, 1.854, -9.827], [6.021, 5.498, -9.83], [6.1, 10.088, -9.669], [0.054, 6.009, -8.402], [0.24, 9.951, -8.391], [3.931, 2.031, -8.313], [3.985, 6.014, -8.376], [3.971, 10.028, -8.347], [7.882, 2.006, -8.272], [0.02, -0.047, -7.037], [-0.005, 4.025, -7.015], [0.027, 7.999, -7.044], [3.985, 12.02, -7.027], [3.944, 4.044, -7.019], [4.044, 8.005, -7.044], [6.004, -0.018, -5.735], [5.974, 4.012, -5.726], [6.033, 8.006, -5.726], [2.0, 12.011, -5.708], [1.973, 4.011, -5.697], [2.032, 7.994, -5.725], [6.003, 10.005, -4.164], [6.003, 2.001, -4.164], [6.003, 6.003, -4.164], [2.001, 10.005, -4.164], [2.001, 2.001, -4.164], [2.001, 6.003, -4.164], [8.004, 10.005, -2.616], [0.0, 2.001, -2.616], [0.0, 6.003, -2.616], [4.002, 10.005, -2.616], [4.002, 2.001, -2.616], [4.002, 6.003, -2.616], [0.0, 0.0, -1.308], [0.0, 4.002, -1.308], [0.0, 8.004, -1.308], [4.002, 12.006, -1.308], [4.002, 4.002, -1.308], [4.002, 8.004, -1.308], [6.003, 0.0, 0.0], [6.003, 4.002, 0.0], [6.003, 8.004, 0.0], [2.001, 12.006, 0.0], [2.001, 4.002, 0.0], [2.001, 8.004, 0.0], [6.003, 10.005, 1.549], [6.003, 2.001, 1.549], [6.003, 6.003, 1.549], [2.001, 10.005, 1.549], [2.001, 2.001, 1.549], [2.001, 6.003, 1.549], [8.004, 10.005, 3.098], [0.0, 2.001, 3.098], [0.0, 6.003, 3.098], [4.002, 10.005, 3.098], [4.002, 2.001, 3.098], [4.002, 6.003, 3.098], [0.0, 0.0, 4.406], [0.0, 4.002, 4.406], [0.0, 8.004, 4.406], [4.002, 12.006, 4.406], [4.002, 4.002, 4.406], [4.002, 8.004, 4.406], [6.011, 0.014, 5.718], [6.012, 3.922, 5.686], [6.002, 8.063, 5.674], [1.998, 12.087, 5.779], [1.98, 3.965, 5.705], [2.001, 8.008, 5.739], [5.994, 6.0, 7.069], [1.881, 5.952, 7.239], [6.029, 10.036, 7.274], [2.019, 10.039, 7.272], [5.982, 1.961, 7.351], [2.075, 2.099, 7.444], [4.007, 5.849, 8.587], [0.013, 10.021, 8.842], [7.847, 6.008, 8.768], [4.06, 9.911, 8.888], [4.069, 1.846, 8.972], [7.955, 2.119, 9.013], [3.914, 7.77, 9.814], [4.49, 3.945, 9.897], [0.572, 12.031, 10.114], [7.817, 7.985, 10.1], [7.149, 4.242, 10.244], [1.849, 7.162, 11.162], [4.35, 10.445, 11.241], [3.212, 4.193, 11.867], [6.12, 7.471, 11.825], [3.87, 0.628, 11.98], [7.422, 10.563, 12.115], [7.593, 1.867, 12.308], [2.598, 9.805, 12.318], [3.742, 8.123, 12.377], [1.637, 11.504, 12.497], [0.009, 4.726, 12.524], [5.247, 5.316, 12.62], [0.829, 8.718, 12.837], [4.74, 2.617, 12.994], [2.106, 5.942, 13.251], [5.891, -0.106, 13.404], [5.937, 9.2, 13.648], [1.808, 3.209, 13.674], [7.281, 6.577, 14.129], [3.334, 0.56, 14.355], [2.925, 9.756, 14.464], [6.886, 3.761, 14.523], [1.619, 11.497, 14.629], [7.692, 8.51, 14.624], [5.615, 5.455, 14.623], [3.629, 2.536, 14.686], [4.343, 7.181, 14.82], [0.358, 1.172, 14.97], [3.944, 4.471, 15.232], [0.029, 10.43, 15.278], [6.708, 0.113, 15.382], [4.76, 9.115, 15.407], [2.692, 6.15, 15.35], [0.737, 3.132, 15.465], [5.462, 1.856, 15.669], [1.451, 7.861, 15.618], [5.027, 11.086, 15.932], [1.018, 5.105, 15.868], [6.49, 8.392, 16.438], [2.486, 2.419, 16.494], [2.21, 11.706, 16.727], [6.262, 5.695, 16.627], [3.658, 9.014, 17.223], [7.629, 3.028, 17.231], [3.221, 6.227, 17.497], [7.25, 0.244, 17.488], [1.958, 7.967, 17.677], [5.953, 1.946, 17.73], [3.948, 10.969, 17.75], [7.952, 4.985, 17.724], [4.672, 3.664, 17.885], [0.668, 9.664, 17.854], [4.323, 0.915, 18.356], [0.346, 6.908, 18.324], [5.058, 5.601, 18.431], [1.066, 11.593, 18.503], [7.054, 8.602, 18.484], [3.039, 2.628, 18.536], [5.76, 10.312, 18.706], [1.735, 4.364, 18.711], [5.367, 7.529, 18.98], [1.335, 1.559, 18.972], [6.759, 4.888, 19.509], [2.814, 10.878, 19.528], [2.574, 8.144, 19.735], [6.52, 2.155, 19.764], [3.975, 5.466, 20.267], [8.014, 11.471, 20.292], [3.586, 2.672, 20.567], [7.615, 8.675, 20.552], [2.288, 4.395, 20.776], [6.316, 10.399, 20.712], [4.28, 7.417, 20.79], [0.254, 1.412, 20.815], [5.071, 0.116, 20.906], [1.022, 6.111, 20.919], [4.679, 9.369, 21.36], [0.652, 3.349, 21.392], [5.298, 2.042, 21.648], [1.416, 8.044, 21.506], [7.335, 5.064, 21.499], [3.465, 11.115, 21.593], [6.092, 6.793, 21.782], [2.104, 0.795, 21.76], [5.672, 3.984, 22.128], [1.824, 9.975, 22.057], [7.055, 1.284, 22.54], [3.153, 7.336, 22.601]]}}], "notes_on_the_results": {"notes": ["in cells 1 and 2 the two interfaces together are rich in the semiconductor's anions, as the search could choose among a face's endings and add atoms; a real contact with fewer to draw on could have another barrier", "in 1 of its 2 cells the two crystals have mixed, so the interface isn't abrupt: the barrier there is that of the mixed layer found, and not of the contact's own crystal and face, and the interface energy includes the heat of that reaction, as far as this thin cell and short search let it go", "the search could add or remove atoms at the chemical potentials given, as if from a reservoir, and the interface energy includes what that gained; had the two crystals been their only source, with pure elements left over or the alloy's proportions shifted, the same cells would give 1.69 J/m², or less if those elements reacted in turn", "along (001) this ordered alloy is a stack of pure planes, and the search tried only three of each face's four endings, so which parent compound's layer meets the contact, and a surplus of up to a plane, may come from that limit or from only a slight preference"]}, "run_times": ["structure search with the learned potential PET-MAD, 2 runs (209 to 256 atoms): 1,010 to 1,615 s each on 16 vCPUs (AMD EPYC).", "r²SCAN relaxation in our DFT code (256 atoms): 273 s on 60 vCPUs (AMD EPYC).", "r²SCAN single point in our DFT code (256 atoms): 588 s on 60 vCPUs (AMD EPYC).", "r²SCAN relaxation in our DFT code (209 atoms): 1,059 s on 16 vCPUs (Intel Xeon).", "r²SCAN single point in our DFT code (209 atoms): 135 s on 60 vCPUs (AMD EPYC)."]}